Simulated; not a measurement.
{"formula": "ZnPd3O6", "space_group": "Cmmm", "property": "relaxed structure and formation energy", "method": {"name": "r²SCAN", "program": "dft", "known_error": "On oxides and halides in our tests, it missed measured formation enthalpies by 0.07 eV per atom and volumes by 1% on average. Its competing phases and elements may have used any of our builds. Put on one zero, their energies agreed within 0.13 meV per atom in nine of ten, but about one magnetic run in fifty ended in another state."}, "notes": ["A learned potential took the relaxation's first steps, and DFT finished it. No distortion of lower symmetry was looked for, except any that an order of spins or orbitals brings, so the crystal may be unstable against one.", "The hull is built from a list of measured and predicted phases of these elements, in the same method. Most of those were relaxed by a learned potential and then loosely by DFT, which in a few left the potential's cell as it was.", "In our tests the cohesive energies of 22 transition metals missed by 0.4 eV per atom on average, and a compound carries its elements' errors in proportion.", "A label such as Pd1 counts that element's sites, in the structure's order.", "The formation energy is relative to hcp Zn, fcc Pd (ferromagnetic in r²SCAN, unlike the real metal; the moments lower that metal by about 10 meV per Pd atom) and O₂ molecules.", "Our list of phases has no other structure of this formula, so none was compared.", "The gap of an oxide of Zn, Cd, In or tetravalent Sn in r²SCAN is often half the real one."], "caution": "Some of these results are doubtful; see the notes after them.", "values": {"formation_energy_eV_per_atom": -0.772, "energy_above_hull_meV_per_atom": 0, "cohesive_energy_eV_per_atom": 3.85, "band_gap_eV": 0.29, "gap_is_direct": false, "least_direct_gap_eV": 0.35, "density_g_per_cm3": 7.28, "volume_Å3_per_atom": 10.97, "magnetic_order": "none", "dimensions_of_bonding": 3, "is_polar": false, "nearest_neighbours_Å": {"Pd–O": 1.95, "Zn–O": 2.15}, "neighbours": {"Zn": "8 O (4 at 2.15 and 4 at 2.43 Å) [distorted ZnO₈ cube]", "Pd1": "4 O at 1.95 Å [PdO₄ square, angles 81 to 99°]", "Pd2": "6 O (4 at 2.00 and 2 at 2.04 Å) [PdO₆ octahedron, angles 78 to 102°]", "O1": "2 Pd at 2.04 Å and 2 Zn at 2.15 Å", "O2": "3 Pd (1 at 1.95 and 2 at 2.00 Å) and 1 Zn at 2.43 Å"}, "shortest_distances_of_other_pairs_Å": {"Zn–Zn": 3.11, "Pd–Pd": 3.11, "Zn–Pd": 3.42}, "lowest_mixture_of_other_formulas": [{"formula": "Pd2O3", "space_group": "Cmmm", "share_of_atoms": 0.5, "formation_energy_eV_per_atom": -0.51, "structure_is_from": "OQMD"}, {"formula": "Zn2PdO4", "space_group": "P4_122", "share_of_atoms": 0.35, "formation_energy_eV_per_atom": -1.18, "structure_is_from": "Alexandria"}, {"formula": "PdO2", "space_group": "Pnnm", "share_of_atoms": 0.15, "formation_energy_eV_per_atom": -0.449, "structure_is_by_analogy": true}], "energy_above_that_mixture_meV_per_atom": -37}, "structure": {"cell": {"a": 7.117, "b": 9.905, "c": 3.112}, "sites": [["Zn", "2a", 0, 0, 0], ["Pd", "2b", 0.5, 0, 0], ["Pd", "4f", 0.25, 0.25, 0.5], ["O", "4j", 0, 0.15, 0.5], ["O", "8p", 0.2085, 0.3731, 0]], "relaxed_in": "r²SCAN", "before_relaxation": {"source": "a calculated one from the Open Quantum Materials Database", "space_group": "Cmmm", "cell": {"a": 7.161, "b": 9.953, "c": 3.148}, "sites": [["Zn", "2a", 0, 0, 0], ["Pd", "2b", 0.5, 0, 0], ["Pd", "4f", 0.25, 0.25, 0.5], ["O", "4j", 0, 0.1489, 0.5], ["O", "8p", 0.2092, 0.3735, 0]]}}, "notes_on_the_results": {"notes": ["With a gap as narrow as this crystal's, r²SCAN can put the wrong valley lowest, as it does in Ge.", "Through its 8 O, Zn shares edges with 2 Zn and 10 Pd. Through its 4 O, Pd1 shares edges with 2 Zn, and corners with 8 Pd (Pd–O–Pd 120°). Through its 6 O, Pd2 shares edges with 4 Zn and 2 Pd, and corners with 6 Pd (Pd–O–Pd 120 to 122°).", "The relaxed crystal is itself among the listed phases, one built by analogy with a form of ZnPt₃O₆.", "No moments survive from a start with parallel spins.", "The band gap is indirect, from the zone-boundary point k = (0, 1, 0.5) to the zone-boundary point k = (0, 0, 0.5). The least direct gap lies at the zone-boundary point k = (0, 0, 0.5). Here k is in the reciprocal axes of the conventional cell."]}, "run_times": {"relaxation_and_ground_state": ["The learned potential PET-MAD, first guess at the structure, which DFT may not use (10 atoms): 10 s on 4 vCPUs (Intel Xeon).", "r²SCAN single point, 5 runs (10 atoms): from 5 s (112 k-points, light settings) to 22 s (384 k-points) on 4 vCPUs, summing to 76 s.", "r²SCAN relaxation (10 atoms, 168 k-points, 5 steps): 19 s on 4 vCPUs (Intel Xeon).", "r²SCAN single point with band energies (10 atoms, 240 k-points, bands at 187 k-points): 8 s on 16 vCPUs (AMD EPYC).", "r²SCAN single point with band energies, 2 runs (10 atoms, 240 k-points): 8 s (bands at 10 k-points) and 9 s (bands at 21 k-points) on 4 vCPUs (AMD EPYC).", "Together these used 10 vCPU-minutes."]}}